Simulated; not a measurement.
{"material": "amorphous SiO₂/largely crystalline HfO₂ with an oxide layer of 75% Li and 25% Dy", "family": "dipole layers between amorphous silica and largely crystalline hafnia", "design": {"dopant": "Li", "codopant": "Dy", "share": 25}, "added_cations_1e14_per_cm2": {"Dy": 1.81, "Li": 5.44}, "method": "Learned potentials made this structure. NEP89 quenched the two films, and PET-MAD relaxed them, and then, with every mass set to 25 u, melted the middle of the stack at 5000 K, held it at 3200 K for 4.5 ps, cooled it to 1400 K in 9 ps and then to 100 K, and relaxed it. r²SCAN in our DFT code at 500 eV (PAW, Γ point, dipole correction) then relaxed it for up to 12 steps, towards 0.12 eV/Å. Atoms tagged 0 stayed where the potentials put them, and those tagged 2 moved as one body. The undoped stacks' and crystalline oxides' values were calculated beforehand in our DFT code, with the same PAW files. A threshold shift is the vacuum step of a blank, which is the same stack with a layer of HfO₂, less this stack's. The learned potential is poor for open 4f shells, so it melted Y in place of Dy, and only the DFT relaxation tells the two apart. There Dy is trivalent, with its 4f electrons held in the core, so their levels are left out of the gap.", "check_against_measurements": "This method missed its check: for six elements, differences between mean shifts were 0.32 V off, where 0.25 was allowed and predicting no change gives 0.44. That supports a large change's direction, and not its size. The other quantities are unchecked. Measured with Dy alone, in other stacks: about −0.25 V from a 1 nm cap, of which an unknown share reached the interface (Van Elshocht et al., Journal of Vacuum Science and Technology B 27, 209, 2009). No measured shift was compared for Li.", "limits": "There is no silicon channel, gate metal or fixed charge, and the layer was put at the interface by hand. The potentials have no explicit long-range electrostatics. PET-MAD's energies favour large dipoles more than r²SCAN's do, so it probably exaggerates differences between layers. The slab's free faces can set its gap. The melt's height is fixed by an assumed volume for each oxide, which the added thickness mostly repeats.", "note": "This is one small glass. Its step scatters from glass to glass by 0.6 to 1.2 V, depending on the layer, so only the mean of many is a prediction. A state's shares are as our DFT code divides it among the atoms, and another division would give other shares.", "caution": "Some of these results are doubtful; see the notes after them.", "zero_of_the_shifts": "The blank only adds HfO₂ to HfO₂, which should shift nothing, yet its vacuum step lies 0.26 ± 0.05 V from that of the stack with no layer, for an unknown cause. So the zero of these shifts is unsure by about that much, and those from the blank were mostly more negative than the measured ones.", "threshold_shift_of_all_cells_V": {"mean": -0.707, "standard_error": 0.075, "cells": 128, "mean_from_the_stack_with_no_layer": -0.443}, "r2SCAN": {"vacuum_step_hafnia_less_silica_eV": -0.997, "slab_gap_eV": 4.161, "highest_filled_state_shares": {"O": 0.95, "Si": 0.02, "Hf": 0.01, "Dy": 0.0, "Li": 0.02}, "lowest_empty_state_shares": {"O": 0.4, "Si": 0.0, "Hf": 0.6, "Dy": 0.0, "Li": 0.0}, "threshold_shift_V": -0.648, "largest_force_left_eV_per_angstrom": 0.069, "dopants": {"Dy": {"effective_coordination_number": 5.57, "oxygen_bond_angstrom": 2.248, "share_of_its_oxygens_on_Si": 0.33, "share_of_its_oxygens_on_Hf": 0.67}, "Li": {"effective_coordination_number": 3.19, "oxygen_bond_angstrom": 1.961, "share_of_its_oxygens_on_Si": 0.69, "share_of_its_oxygens_on_Hf": 0.62}}, "Si_O_Si_bridges": 40, "oxygens_on_one_Si": 16, "O_O_bonds": 0}, "structure_from_the_learned_potentials": {"cell_angstrom": [10.5, 10.5, 27.0], "elements": "O Si Si O O Si Si O O Si O O Si O O O O O Si O O O O O O O O O Si O O Si O O O Si Si O O O Si O O O Si O O Si O O Si Si Si O Si O O O O Si O O Si Si Si O Si Si O O O O O O Hf O Hf Hf O O O O Hf Hf O Hf O O O O O O Hf Hf O O Hf Hf O O Hf O O Hf Hf O O O O Hf Hf O O Hf O O Hf O O O O O Hf O O Hf O Hf O Hf O O O O Hf O O O Hf O O O O Hf Dy O O Dy O Li Li O O Li Li Li Li O", "tags": "01110100000101101000111101010101000000001111011110100011100101011101100111221122212122111222121122112212222111121121112212121211122222121122112111111111111111", "positions_angstrom": [[0.079, 10.281, 7.482], [8.115, 3.829, 15.818], [7.712, 5.829, 10.524], [0.453, 3.472, 9.577], [1.404, 2.57, 7.278], [6.964, 3.493, 8.89], [5.028, 10.358, 6.846], [2.867, 2.865, 5.168], [10.083, 4.404, 7.502], [9.795, 4.608, 5.89], [2.537, 8.238, 8.25], [7.259, 5.078, 9.168], [1.362, 2.436, 5.657], [9.971, 0.959, 9.706], [2.963, 2.786, 9.848], [9.0, 10.304, 5.323], [7.853, 7.387, 10.226], [5.268, 10.115, 8.426], [1.043, 3.939, 8.078], [8.203, 4.44, 5.539], [8.802, 9.172, 9.024], [6.479, 5.883, 11.586], [1.277, 2.264, 13.548], [0.771, 8.825, 10.18], [4.459, 1.349, 6.543], [0.807, 9.352, 13.025], [0.972, 0.906, 5.266], [5.118, 8.036, 10.417], [0.024, 10.211, 5.845], [1.342, 4.858, 11.972], [4.045, 9.175, 6.313], [4.201, 3.72, 10.201], [6.815, 3.069, 7.322], [0.403, 8.743, 5.323], [2.076, 5.134, 7.683], [9.358, 0.05, 8.534], [3.682, 5.298, 7.905], [0.218, 3.483, 5.13], [10.279, 6.094, 5.44], [7.656, 1.917, 5.204], [5.504, 7.213, 11.807], [9.053, 9.195, 11.699], [9.806, 2.588, 11.724], [3.246, 0.742, 14.281], [0.621, 7.326, 6.064], [4.063, 5.216, 9.467], [4.161, 4.004, 11.784], [5.25, 9.644, 10.037], [6.808, 9.947, 10.533], [2.228, 7.192, 5.853], [0.159, 8.738, 11.702], [4.264, 2.882, 6.014], [7.805, 0.562, 6.068], [8.265, 0.832, 7.613], [9.702, 2.514, 10.155], [4.151, 10.491, 10.796], [5.633, 3.074, 9.704], [6.435, 10.212, 6.064], [4.238, 3.925, 7.272], [0.283, 5.802, 11.201], [4.31, 6.599, 7.152], [0.976, 6.348, 9.829], [3.308, 7.849, 6.862], [2.563, 2.251, 14.482], [1.124, 7.733, 8.958], [8.248, 2.803, 9.552], [7.058, 3.302, 5.751], [8.045, 8.941, 10.409], [4.182, 6.706, 12.564], [5.545, 3.432, 5.135], [0.199, 7.421, 7.648], [7.777, 2.55, 16.887], [7.368, 3.344, 14.472], [2.169, 6.411, 14.396], [4.389, 3.79, 20.344], [0.507, 3.793, 21.819], [5.927, 9.0, 17.694], [0.611, 7.618, 14.488], [5.804, 5.545, 19.862], [3.275, 5.54, 20.056], [2.949, 0.289, 21.867], [7.152, 0.159, 17.767], [7.053, 2.039, 21.445], [0.593, 5.47, 17.761], [8.526, 5.54, 20.057], [7.054, 9.039, 21.445], [3.503, 3.577, 14.321], [9.913, 0.359, 18.234], [1.82, 7.24, 17.809], [8.198, 7.288, 21.868], [5.758, 3.793, 21.817], [5.802, 2.043, 19.859], [3.091, 5.12, 13.024], [1.804, 9.038, 21.446], [6.296, 8.289, 12.768], [1.915, 4.049, 17.589], [1.803, 5.539, 21.447], [4.39, 7.29, 20.346], [9.657, 3.94, 15.407], [4.989, 1.805, 16.136], [1.803, 2.039, 21.445], [0.508, 0.293, 21.818], [4.649, 5.556, 16.175], [9.641, 3.79, 20.345], [9.64, 7.292, 20.345], [0.507, 7.294, 21.821], [0.553, 2.044, 19.861], [7.182, 8.807, 15.812], [9.748, 7.263, 18.24], [8.609, 7.266, 16.504], [5.847, 5.644, 17.706], [3.276, 9.039, 20.057], [10.452, 6.405, 15.991], [8.743, 0.372, 16.509], [8.199, 0.289, 21.867], [1.944, 0.203, 17.708], [7.724, 9.035, 13.916], [5.09, 3.764, 18.174], [2.948, 7.287, 21.869], [3.275, 2.042, 20.056], [8.988, 7.606, 14.288], [8.525, 9.041, 20.057], [3.541, 0.387, 16.43], [2.949, 3.789, 21.87], [2.313, 2.121, 16.102], [9.639, 0.291, 20.344], [4.658, 0.302, 18.215], [6.047, 1.95, 17.787], [10.297, 1.492, 15.978], [4.389, 0.291, 20.344], [5.757, 0.294, 21.817], [0.554, 5.544, 19.862], [8.526, 2.041, 20.055], [5.757, 7.293, 21.82], [0.769, 9.018, 17.73], [0.554, 9.043, 19.861], [7.611, 5.255, 16.53], [4.634, 7.31, 18.198], [7.054, 5.539, 21.446], [5.804, 9.043, 19.862], [7.106, 7.343, 17.871], [9.966, 3.765, 18.234], [8.199, 3.789, 21.869], [0.784, 2.196, 17.62], [9.556, 2.39, 13.855], [9.215, 5.347, 11.027], [4.52, 9.128, 16.198], [3.347, 7.264, 16.254], [0.227, 7.147, 12.181], [3.595, 3.844, 16.664], [3.756, 0.07, 12.566], [8.429, 0.357, 14.379], [1.69, 8.884, 15.649], [3.295, 1.064, 9.529], [5.524, 3.017, 14.62], [1.55, 3.016, 11.265], [1.344, 10.5, 14.349], [9.714, 9.068, 16.381]]}, "structure_after_r2SCAN": {"cell_angstrom": [10.5, 10.5, 27.0], "elements": "O Si Si O O Si Si O O Si O O Si O O O O O Si O O O O O O O O O Si O O Si O O O Si Si O O O Si O O O Si O O Si O O Si Si Si O Si O O O O Si O O Si Si Si O Si Si O O O O O O Hf O Hf Hf O O O O Hf Hf O Hf O O O O O O Hf Hf O O Hf Hf O O Hf O O Hf Hf O O O O Hf Hf O O Hf O O Hf O O O O O Hf O O Hf O Hf O Hf O O O O Hf O O O Hf O O O O Hf Dy O O Dy O Li Li O O Li Li Li Li O", "tags": "01110100000101101000111101010101000000001111011110100011100101011101100111221122212122111222121122112212222111121121112212121211122222121122112111111111111111", "positions_angstrom": [[0.079, 10.281, 7.482], [8.221, 3.933, 15.642], [7.778, 5.824, 10.523], [0.486, 3.475, 9.562], [1.404, 2.57, 7.278], [6.993, 3.506, 8.888], [5.028, 10.358, 6.846], [2.867, 2.865, 5.168], [10.083, 4.404, 7.502], [9.795, 4.608, 5.89], [2.537, 8.238, 8.25], [7.313, 5.089, 9.158], [1.362, 2.436, 5.657], [9.981, 0.953, 9.699], [3.002, 2.769, 9.913], [9.0, 10.304, 5.323], [7.954, 7.383, 10.251], [5.268, 10.115, 8.426], [1.043, 3.939, 8.078], [8.203, 4.44, 5.539], [8.798, 9.165, 8.996], [6.546, 5.881, 11.58], [1.406, 2.259, 13.428], [0.773, 8.849, 10.13], [4.459, 1.349, 6.543], [0.902, 9.412, 12.93], [0.972, 0.906, 5.266], [5.213, 8.012, 10.367], [0.024, 10.211, 5.845], [1.4, 4.89, 11.962], [4.045, 9.175, 6.313], [4.234, 3.727, 10.214], [6.815, 3.069, 7.322], [0.403, 8.743, 5.323], [2.076, 5.134, 7.683], [9.358, 0.05, 8.534], [3.682, 5.298, 7.905], [0.218, 3.483, 5.13], [10.279, 6.094, 5.44], [7.656, 1.917, 5.204], [5.591, 7.223, 11.78], [9.097, 9.238, 11.677], [9.893, 2.608, 11.677], [3.428, 0.823, 14.158], [0.621, 7.326, 6.064], [4.067, 5.212, 9.462], [4.257, 4.048, 11.788], [5.293, 9.627, 10.02], [6.844, 9.961, 10.512], [2.228, 7.192, 5.853], [0.202, 8.767, 11.656], [4.264, 2.882, 6.014], [7.805, 0.562, 6.068], [8.265, 0.832, 7.613], [9.738, 2.518, 10.12], [4.183, 10.446, 10.784], [5.663, 3.092, 9.698], [6.435, 10.212, 6.064], [4.238, 3.925, 7.272], [0.329, 5.819, 11.196], [4.31, 6.599, 7.152], [1.002, 6.356, 9.814], [3.308, 7.849, 6.862], [2.688, 2.295, 14.371], [1.128, 7.735, 8.945], [8.273, 2.798, 9.542], [7.058, 3.302, 5.751], [8.075, 8.944, 10.401], [4.252, 6.759, 12.525], [5.545, 3.432, 5.135], [0.199, 7.421, 7.648], [7.914, 2.678, 16.74], [7.45, 3.415, 14.325], [2.288, 6.51, 14.325], [4.619, 3.873, 20.211], [0.737, 3.876, 21.686], [6.121, 9.079, 17.564], [0.738, 7.719, 14.436], [6.034, 5.628, 19.728], [3.505, 5.623, 19.923], [3.179, 0.372, 21.734], [7.332, 0.257, 17.633], [7.283, 2.122, 21.312], [0.825, 5.555, 17.63], [8.756, 5.623, 19.923], [7.284, 9.122, 21.312], [3.572, 3.661, 14.29], [10.109, 0.419, 18.1], [2.031, 7.318, 17.658], [8.428, 7.372, 21.735], [5.988, 3.876, 21.683], [6.032, 2.126, 19.726], [3.152, 5.177, 12.986], [2.034, 9.121, 21.313], [6.396, 8.309, 12.715], [2.116, 4.125, 17.395], [2.033, 5.622, 21.314], [4.62, 7.373, 20.212], [9.75, 4.052, 15.192], [5.12, 1.911, 16.014], [2.033, 2.122, 21.311], [0.738, 0.376, 21.685], [4.84, 5.642, 16.02], [9.871, 3.873, 20.211], [9.87, 7.375, 20.212], [0.737, 7.378, 21.688], [0.783, 2.127, 19.728], [7.353, 8.866, 15.74], [9.96, 7.367, 18.114], [8.775, 7.327, 16.413], [6.018, 5.73, 17.567], [3.506, 9.122, 19.923], [10.604, 6.459, 15.888], [8.924, 0.416, 16.402], [8.429, 0.372, 21.734], [2.145, 0.264, 17.632], [7.849, 9.081, 13.833], [5.271, 3.857, 18.044], [3.178, 7.37, 21.736], [3.505, 2.125, 19.922], [9.114, 7.671, 14.202], [8.755, 9.124, 19.923], [3.709, 0.451, 16.324], [3.179, 3.872, 21.737], [2.419, 2.117, 15.974], [9.869, 0.374, 20.21], [4.85, 0.381, 18.08], [6.214, 2.043, 17.638], [10.414, 1.613, 15.872], [4.619, 0.374, 20.21], [5.987, 0.377, 21.684], [0.784, 5.628, 19.729], [8.756, 2.124, 19.922], [5.987, 7.376, 21.687], [0.97, 9.094, 17.602], [0.784, 9.126, 19.727], [7.752, 5.362, 16.368], [4.824, 7.399, 18.049], [7.284, 5.622, 21.313], [6.034, 9.126, 19.728], [7.3, 7.417, 17.791], [10.179, 3.856, 18.092], [8.429, 3.872, 21.736], [0.953, 2.279, 17.497], [9.646, 2.415, 13.787], [9.273, 5.334, 11.029], [4.717, 9.217, 16.054], [3.548, 7.362, 16.094], [0.273, 7.186, 12.143], [3.803, 3.94, 16.46], [3.844, 0.038, 12.535], [8.558, 0.4, 14.293], [1.892, 8.996, 15.532], [3.339, 1.055, 9.573], [5.634, 3.055, 14.428], [1.539, 2.974, 11.361], [1.508, 10.581, 14.194], [9.928, 9.129, 16.217]]}, "notes_on_the_results": {"known_limit": "Where our DFT code holds a lanthanide's 4f shell in the core, it uses pslibrary's PAW files with an added f projector. That projector was set by agreement with VASP, so a repeat in VASP isn't wholly independent. "}, "run_times": ["melt and quench of 2 cells with the learned potential PET-MAD, 64 runs (158 atoms): 2,567 to 4,824 s each on 4 vCPUs (AMD EPYC, Intel Xeon).", "r²SCAN relaxation in our DFT code, 128 runs (158 atoms): 110 to 700 s each on 16 vCPUs (AMD EPYC, Intel Xeon).", "HSE06 single point in our DFT code, 4 runs (158 atoms): 462 to 659 s each on 16 vCPUs (AMD EPYC)."]}